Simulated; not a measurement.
{"formula": "Ti2Ir3Zn", "space_group": "P4/mmm", "property": "optical response and colour of a metal", "method": {"name": "r²SCAN", "program": "dft", "known_error": "In our tests on 21 metals, its reflectance near 633 nm missed the measured one by 4 percentage points in the median, but by 19 to 28 in copper, TiN and AuAl₂, and in an earlier test by 38 in VN."}, "notes": ["The spectrum is that of independent particles, without local fields or spin–orbit coupling. The free electrons' damping isn't calculated, but taken as 0.1 eV. The transitions between bands are smeared by 0.1 eV, and their lifetimes, which would smooth peaks and dips, are left out.", "A reflectance is a flat surface's at normal incidence, and the colour is that of its mirror reflection in daylight. They and ε are means over polarisations. The film is free-standing and has that mean ε, and the sunlight is AM1.5G. The sphere is far smaller than the wavelength, and a value for a range is a mean over photon energy. The dip is the lowest clear local minimum from 390 to 750 nm, and its place is only rough.", "The lowest plasmon is taken as the first energy at which ε₁ rises through zero with an ε₂ under 2, or under 5 if that zero is sharp. The strongest peak of energy loss can lie far higher. Over 8 eV ε₁ often grazes zero, so the plasmon can be many eV wide, and another zero could have counted. Its energy hasn't been tested against measurement."], "caution": "The crystal's structure or ground state is in some doubt; see the notes after the results.", "structure": {"cell": {"a": 2.974, "c": 9.824}, "sites": [["Ti", "2g", 0, 0, 0.1758], ["Ir", "1c", 0.5, 0.5, 0], ["Ir", "2h", 0.5, 0.5, 0.3336], ["Zn", "1b", 0, 0, 0.5]], "relaxed_in": "r²SCAN", "starting_structure": "a calculated one from the Alexandria database"}, "values": {"unscreened_plasma_energy_of_free_electrons_eV": 4.94, "least_unscreened_plasma_energy_over_polarisations_eV": 4.43, "polarisation_of_plasmon_and_onset": "along c", "lowest_plasmon_eV": 13.5, "interband_onset_eV": null, "reflectance_percent": {"450 nm": 51, "550 nm": 51, "633 nm": 52, "650 nm": 53}, "permittivity_at_633_nm": {"ε1": 8.4, "ε2": 23}, "dip_in_reflectance": {"wavelength_nm": 580, "reflectance_percent": 50}, "interband_ε2": {"0.5 eV": 19, "0.75 eV": 20, "1 eV": 20, "1.25 eV": 25, "1.5 eV": 29, "2 eV": 22, "3 eV": 23, "5 eV": 14}, "colour_CIELAB": {"L*": 77, "a*": -1, "b*": 0, "C*": 1}, "sunlight_absorbed_by_an_opaque_piece_percent": 44, "daylight_through_a_10_nm_film_percent": 18, "width_of_hyperbolic_range_eV": 0.0, "absorption_of_a_small_sphere_in_water_um2_per_um3": {"400 to 700 nm": 9.6, "700 to 1350 nm": 3.9}, "mean_interband_ε2_from_800_to_2500_nm": 22}, "ground_state": {"method": "r²SCAN", "program": "dft", "energy_above_hull_meV_per_atom": 68, "magnetic_order": "none"}, "notes_on_the_results": {"notes": ["The free electrons' plasma energy is 4.94 eV (4.4 across c and 5.8 along c). The plasmon is given for light polarised along c, where the crystal conducts best. That polarisation's ε₁ first rises through zero at 1.97 eV, but with an ε₂ of 14 that is too damped to count as a plasmon. The lowest zero that is sharp, or has little loss, is the plasmon at 13.50 eV.", "Up to 8 eV, the mean ε₂ of the transitions between bands has a local peak of 29 at 1.5 eV. For light polarised along c, the ε₂ of the transitions between bands is already over 1 at 0.3 eV, the lowest energy that is looked at, so no onset is given. A clear window, in which it stays under 1 just above the plasmon, is looked for only where the plasmon lies under 5 eV.", "At 633 nm, by axis, ε is 13 + 27i across c and −0.27 + 14i along c. Depending on the polarisation, it reflects 54% across c and 48% along c, a contrast of 6 points.", "The absorption of a small sphere of it in water has no strong, clear peak between 0.5 and 5 eV, but rises to 37 μm² per μm³ by 5 eV. The sphere's plasmon needs ε₁ near −3.5 and a small ε₂.", "From 0.83 eV to 1.96 eV, ε₁ is negative for one polarisation and positive for another, and that is the widest of several such stretches. But to count as hyperbolic it has to be larger in size than ε₂ in both, and no such range is 0.05 eV wide. Within that stretch it comes nearest at 1.72 eV, where ε is 16 + 27i across c and −11 + 20i along c.", "The remaining notes are on the crystal's structure and ground state.", "Started from a learned potential's guess instead, DFT relaxes the crystal into another form, with space group P4/mmm and 14.48 Å³ per atom, which is 10 meV per atom lower, and which the energy above the hull doesn't count."]}, "run_times": {"this_property": ["r²SCAN single point with independent-particle optics (6 atoms, 726 k-points, 363-point k-mesh for the optics, 98 bands, k·p interpolation between the k-points): 58 s on 4 vCPUs (AMD EPYC)."]}}